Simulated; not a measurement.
{"formula": "Cu3AsSeS3", "space_group": "Cm", "property": "shifts of the vibrations at Γ with pressure", "method": {"name": "harmonic modes at Γ, from force constants by perturbation theory in r²SCAN, in cells with 2% less and more volume, with the shape and atoms relaxed", "program": "The DFT code, with our own scripts for the modes and their slopes", "known_error": "In our only test on a metal, Sb, the slope was nearly twice the measured one, while in 14 insulators without moments, half of 62 measured slopes, all under 10 cm⁻¹ per GPa, were met within 0.4."}, "notes": ["A Grüneisen parameter is −d ln ν/d ln V, and a slope is that times the frequency over the bulk modulus, both at zero pressure and 0 K.", "In our tests, two codes' Grüneisen parameters differed by up to 0.15 for lines above 170 cm⁻¹, and mostly by up to 0.4 for those from 90 to 150, and none under 90 was compared. For a line near 90 cm⁻¹ that pressure softens fast, they were −5.9 and −4.4.", "In our tests on 20 non-magnetic metals in r²SCAN, 1.5 times the k-points along each axis changed the highest line's Grüneisen parameter by 3% or less in 18, and by 10 and 14% in the other two.", "The cell's angles change too, so the axes' changes needn't add up to the volume's.", "The k-points can move a metal's low modes far: in our tests a denser mesh raised one by half in one metal, and made a large imaginary one real in another.", "The remaining notes are on the crystal's structure and ground state.", "r²SCAN puts Cu's and Ag's filled d levels too high, so such a compound's gap is typically 0.6 to 1.1 eV too narrow, and can close."], "caution": "Some of these results are doubtful; see the notes after them.", "values": {"highest_mode_slope_cm-1_per_GPa": 7.2, "highest_mode_gruneisen_parameter": 1.78, "least_gruneisen_parameter_of_modes_from_50_cm-1": -1.3, "modes": [{"frequency_cm-1": 69, "symmetry": "A′", "allowed_in": "Raman and infrared", "gruneisen_parameter": -1.2, "slope_cm-1_per_GPa": -1.0, "kinetic_energy_and_motion": "Cu 76%"}, {"frequency_cm-1": 71, "symmetry": "A″", "allowed_in": "Raman and infrared", "gruneisen_parameter": -1.3, "slope_cm-1_per_GPa": -1.2, "kinetic_energy_and_motion": "Cu 70%"}, {"frequency_cm-1": 84, "symmetry": "A″", "allowed_in": "Raman and infrared", "gruneisen_parameter": 0.2, "slope_cm-1_per_GPa": 0.2, "kinetic_energy_and_motion": "Cu 85%"}, {"frequency_cm-1": 99, "symmetry": "A′", "allowed_in": "Raman and infrared", "gruneisen_parameter": 0.2, "slope_cm-1_per_GPa": 0.3, "kinetic_energy_and_motion": "Cu 56%, Se 19%, As 17%"}, {"frequency_cm-1": 105, "symmetry": "A″", "allowed_in": "Raman and infrared", "gruneisen_parameter": 0.6, "slope_cm-1_per_GPa": 0.8, "kinetic_energy_and_motion": "Cu 64%, As 21%, S 16%"}, {"frequency_cm-1": 107, "symmetry": "A′", "allowed_in": "Raman and infrared", "gruneisen_parameter": 1.0, "slope_cm-1_per_GPa": 1.3, "kinetic_energy_and_motion": "Cu 66%, As 24%"}, {"frequency_cm-1": 141, "symmetry": "A′", "allowed_in": "Raman and infrared", "gruneisen_parameter": 2.4, "slope_cm-1_per_GPa": 4.3, "kinetic_energy_and_motion": "Cu 76%, Se 20%"}, {"frequency_cm-1": 159, "symmetry": "A″", "allowed_in": "Raman and infrared", "gruneisen_parameter": 2.3, "slope_cm-1_per_GPa": 4.7, "kinetic_energy_and_motion": "Cu 74%, As 16%; stretches Cu–S"}, {"frequency_cm-1": 169, "symmetry": "A′", "allowed_in": "Raman and infrared", "gruneisen_parameter": 2.1, "slope_cm-1_per_GPa": 4.5, "kinetic_energy_and_motion": "Cu 68%, As 16%"}, {"frequency_cm-1": 184, "symmetry": "A′", "allowed_in": "Raman and infrared", "gruneisen_parameter": 2.15, "slope_cm-1_per_GPa": 5.1, "kinetic_energy_and_motion": "Se 59%, Cu 26%"}, {"frequency_cm-1": 187, "symmetry": "A″", "allowed_in": "Raman and infrared", "gruneisen_parameter": 2.2, "slope_cm-1_per_GPa": 5.3, "kinetic_energy_and_motion": "Se 64%, Cu 31%"}, {"frequency_cm-1": 218, "symmetry": "A′", "allowed_in": "Raman and infrared", "gruneisen_parameter": 2.05, "slope_cm-1_per_GPa": 5.8, "kinetic_energy_and_motion": "Se 36%, S 30%, As 29%"}, {"frequency_cm-1": 253, "symmetry": "A′", "allowed_in": "Raman and infrared", "gruneisen_parameter": 2.51, "slope_cm-1_per_GPa": 8.2, "kinetic_energy_and_motion": "S 82%, Cu 17%; stretches Cu–S"}, {"frequency_cm-1": 265, "symmetry": "A′", "allowed_in": "Raman and infrared", "gruneisen_parameter": 2.2, "slope_cm-1_per_GPa": 7.5, "kinetic_energy_and_motion": "S 74%, Cu 16%; stretches Cu–S"}, {"frequency_cm-1": 267, "symmetry": "A″", "allowed_in": "Raman and infrared", "gruneisen_parameter": 1.96, "slope_cm-1_per_GPa": 6.7, "kinetic_energy_and_motion": "S 83%; stretches Cu–S"}, {"frequency_cm-1": 278, "symmetry": "A″", "allowed_in": "Raman and infrared", "gruneisen_parameter": 1.92, "slope_cm-1_per_GPa": 6.9, "kinetic_energy_and_motion": "S 87%; stretches Cu–S"}, {"frequency_cm-1": 284, "symmetry": "A′", "allowed_in": "Raman and infrared", "gruneisen_parameter": 1.92, "slope_cm-1_per_GPa": 7.0, "kinetic_energy_and_motion": "S 65%, As 26%"}, {"frequency_cm-1": 292, "symmetry": "A″", "allowed_in": "Raman and infrared", "gruneisen_parameter": 2.19, "slope_cm-1_per_GPa": 8.3, "kinetic_energy_and_motion": "S 69%, As 30%; stretches As–S"}, {"frequency_cm-1": 300, "symmetry": "A′", "allowed_in": "Raman and infrared", "gruneisen_parameter": 1.75, "slope_cm-1_per_GPa": 6.8, "kinetic_energy_and_motion": "S 96%; stretches Cu–S"}, {"frequency_cm-1": 313, "symmetry": "A′", "allowed_in": "Raman and infrared", "gruneisen_parameter": 2.14, "slope_cm-1_per_GPa": 8.6, "kinetic_energy_and_motion": "S 67%, As 32%; stretches As–S"}, {"frequency_cm-1": 314, "symmetry": "A″", "allowed_in": "Raman and infrared", "gruneisen_parameter": 1.78, "slope_cm-1_per_GPa": 7.2, "kinetic_energy_and_motion": "S 89%; stretches Cu–S"}], "bulk_modulus_GPa": 77, "percent_change_of_axes_for_1_percent_of_volume": {"a": 0.33, "b": 0.35, "c": 0.33}}, "structure": {"cell": {"a": 7.575, "b": 7.509, "c": 6.509, "beta": 125.25}, "sites": [["Cu", "2a", 0, 0, 0], ["Cu", "4b", 0.0046, 0.2646, 0.5262], ["As", "2a", 0.4894, 0, 0.0105], ["Se", "2a", 0.8767, 0, 0.2711], ["S", "2a", 0.3696, 0, 0.26], ["S", "4b", 0.3698, 0.2468, 0.7586]], "relaxed_in": "r²SCAN", "starting_structure": "a calculated one from the Open Quantum Materials Database"}, "ground_state": {"method": "r²SCAN", "program": "dft", "energy_above_hull_meV_per_atom": 33, "magnetic_order": "none"}, "notes_on_the_results": {"notes": ["If it's really a metal, free electrons largely hide the infrared lines.", "A separate calculation of its harmonic spectrum, by frozen waves, found no imaginary mode at its own wavevectors."]}, "run_times": {"this_property": ["r²SCAN relaxation in a fixed cell, 7 runs (8 atoms, 600 k-points): from 11 s (1 step) to 75 s (5 steps) on 16 vCPUs, summing to 5.0 min.", "r²SCAN DFPT Γ-point phonons with their ground state, 3 runs (8 atoms, 600 k-points): 46 to 69 min each on 16 vCPUs (Intel Xeon), summing to 2.8 h.", "Together these used 46 vCPU-hours."]}}